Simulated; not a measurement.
{"subject": "Diffusion of one Cl adatom on bare monoclinic ZrO₂(-111)", "series": ["Adatoms on bare monoclinic ZrO₂(-111), in which the adatom changes", "Cl adatoms on bare faces of compounds and semiconductors, in which the substrate changes"], "substrate": "The cell has Zr₃₆O₇₂ and one adatom, in 11.97 × 12.18 Å at 114°, and is 24.3 Å high. The slab was cut from the bulk crystal, with 3 trilayers, of which the lowest is held. Its back is bare. Its lattice constants are r²SCAN+rVV10's. The clean slab was relaxed in each semilocal method, also from one random shake, which found nothing lower by over 0.02 eV.", "method": {"r²SCAN+rVV10": "Plane-wave PAW in the DFT code, with a cutoff of 570 eV (the middle of a smooth one), 2 × 2 k-points centred on Γ, Gaussian smearing of 0.01 eV extrapolated to zero, and a dipole correction. Spin is collinear, with a free moment. Each site and saddle is converged to 0.03 eV/Å on DFT's own forces, and each saddle's DFT curvature along its path is negative or nearly zero, unless a doubt says otherwise. Forces had an SCF tolerance of 1e-6 eV an atom, which is looser than the default. Each energy had the default, and the program's search for lower electronic states.", "rev-vdW-DF2": "Converged in the same way in the same cell, with a cutoff of 510 eV. r²SCAN+rVV10's points didn't give its barriers, so it had a search of its own, from those paths.", "PBEsol": "Converged in the same way in the same cell, with a cutoff of 510 eV. r²SCAN+rVV10's points didn't give its barriers, so it had a search of its own, from those paths.", "HSE06+D3(BJ)": "Single points on r²SCAN+rVV10's structures, at 510 eV, with the search for lower electronic states. D3 has its published weights, under which its coefficients can jump along a path, so the barriers are HSE06's without it. Only each route's highest saddle was repeated.", "search": "The learned potential PET-MAD-S v1.6.0, corrected to this case's 386 r²SCAN+rVV10 points, proposed the structures. From 30 unlike places it found 10 sites and traced 29 paths between sites. Exchange with the surface's atoms isn't covered. Every energy here is DFT's, but which sites a saddle joins, and the stability of each point in other directions, rest on that corrected potential. Routes that stop at a minimum beneath the surface weren't sought.", "left_out": "The energies have no zero-point or thermal part, and no spin–orbit coupling. The cell is neutral, and the surface has no defects but those named."}, "known_errors": ["Against 87 measured barriers on flat faces, mostly of metals, r²SCAN+rVV10's median error is 26% (0.08 eV), more often too high than too low, which misses our mark of 20%. Between cases that share an adatom or a substrate and differ by over 0.1 eV, it has the right order in 169 of 186 pairs, with a mean error of 47% of the mean difference. The measurements have errors too, and those of different laboratories sometimes differ severalfold. Only 9 of them aren't on metals (Ge(001), Si(001), TiO2(110), graphene), and there the median error is 31% (0.09 eV), or 26% in PBEsol.", "Against 26 measured adsorption energies of metal atoms, nearly all on metals, r²SCAN+rVV10's median error is 26% (0.53 eV; always guessing the measured median gives 15%), and it binds too strongly in 21. That misses our mark of 10%.", "A harder search from other starts, begun on another potential, was made for 19 random cases of this sort (4 slower ones, on the less symmetric faces above all, had not ended, and may do worse). It changed 1 of 18 barriers by over 0.03 eV (+0.12 eV), and 3 more had a value in only one of the searches. Rearranged structures are only met by chance, and it met one over 0.1 eV below the usual search's lowest in 4 of those cases. In one its lowest site was 0.1 eV (3%) lower.", "Thicker or wider slabs of this sort weren't tried with an adatom."], "meanings": "An adsorption energy is from the clean slab and the free atom, and is negative where the atom binds. A barrier for hopping is the highest saddle on the lowest route that was found from the adatom's lowest site to a copy of it, less that site's energy. A structure counts as rearranged, and not as a site, if an atom of the slab has left its place, or if the adatom lies over 2 Å below where it would touch the slab from above (by covalent radii).", "doubts": ["Some of these results are doubtful; see the notes after them."], "energies_eV": {"adsorption energy": {"r²SCAN+rVV10": -1.694, "rev-vdW-DF2": -1.49, "PBEsol": -1.574, "HSE06+D3(BJ)": -1.558}}, "not_found": ["The barrier for hopping in the easiest direction isn't given in rev-vdW-DF2, as rev-vdW-DF2's lowest route runs below the site from which it starts, by 0.35 eV on the corrected potential (though DFT converged no well as deep), so the atom may be trapped on the way. That route's top lies 0.44 eV above the site.", "The barrier for hopping in the easiest direction isn't given in PBEsol, as PBEsol's lowest route runs below the site from which it starts, by 0.40 eV on the corrected potential (though DFT converged no well as deep), so the atom may be trapped on the way. That route's top lies 0.53 eV above the site.", "r²SCAN+rVV10 has no barrier for hopping in any other direction, as it didn't converge on a saddle at the top of the path.", "PBEsol has no barrier for hopping in any other direction, as its search was stopped before it had converged both the site and the saddle.", "The barrier for hopping in any other direction isn't given in rev-vdW-DF2, as rev-vdW-DF2's lowest route runs below the site from which it starts, by 0.63 eV on the corrected potential (though DFT converged no well as deep), so the atom may be trapped on the way. That route's top lies 0.55 eV above the site."], "agreement_between_methods": ["The barrier for hopping spans 0.027 eV among these 2 methods, or 4% of their mean size.", "The adsorption energy spans 0.204 eV among these 4 methods, or 13% of their mean size.", "They agree on the sign of each energy that more than one of them gives."], "rates_per_second": {"about": "At 25, 100, 250 and 400 °C, for crossing one copy of that saddle from the site that its barrier counts from, by transition-state theory with no tunnelling or recrossing. Every method takes r²SCAN+rVV10's prefactors, which treat the adatom alone, on a held slab, as a quantum harmonic oscillator. The prefactors haven't been checked against measurements, and an error of 0.1 eV in a barrier changes a rate 49-fold at 25 °C and 5.6-fold at 400 °C.", "hopping, in the easiest direction": {"prefactor": "4.3e12, 4.2e12, 4.2e12, 4.2e12 (from vibrations of 3.5, 4.0 and 7.6 THz at the site, and 3.5 and 7.4 THz across the saddle)", "r²SCAN+rVV10": "8.8e1, 1.2e4, 3.4e6, 7.8e7", "HSE06": "2.5e2, 2.8e4, 6.2e6, 1.2e8", "fastest_over_slowest": "2.9, 2.3, 1.8, 1.6"}}, "routes_in_r²SCAN+rVV10": {"barrier for hopping, in the easiest direction": "On the corrected potential the route has 7 moves, of 1.9, 0.4, 2.0, 1.1, 0.1, 2.6 and 0.8 Å, and advances by (-5.7, 3.7) Å. A move of under 0.3 Å is the surface's own rearrangement, such as a dimer's flip."}, "sites_and_saddles_in_r²SCAN+rVV10": {"lowest site": {"nearest_neighbours_A": "1 Zr at 2.57, 1 O at 2.87, 1 O at 2.96, 1 O at 3.03, 1 Zr at 3.04", "height_over_the_clean_slab's_outermost_atom_A": 0.85, "most_displaced_atom_of_the_slab": "O, by 0.44 Å", "adatom's_Bader_charge_e": -0.71, "adatom's_Hirshfeld_moment_muB": 0.0, "cell's_moment_muB": 1.0, "highest_filled_and_lowest_empty_level_at_the_sampled_k_points_from_the_vacuum_eV": {"r²SCAN+rVV10": [-7.14, -5.93], "HSE06+D3(BJ)": [-7.78, -5.33]}, "atoms_around_the_adatom_A": "Cl 0.00 0.00 0.00; Zr -0.48 -1.28 -2.18; O 1.60 -1.80 -1.57; O 1.50 2.14 -1.40; O -1.73 0.55 -2.42; Zr 2.48 0.20 -1.76; O 0.76 0.25 -3.01; Zr -0.45 2.16 -2.26; O -1.56 2.95 -0.86; O -2.41 -1.79 -1.73"}, "saddle of the hop in the easiest direction": {"nearest_neighbours_A": "1 Zr at 2.57", "height_over_the_clean_slab's_outermost_atom_A": 1.13, "most_displaced_atom_of_the_slab": "O, by 0.42 Å", "adatom's_Bader_charge_e": -0.72, "adatom's_Hirshfeld_moment_muB": 0.0, "cell's_moment_muB": 1.0, "highest_filled_and_lowest_empty_level_at_the_sampled_k_points_from_the_vacuum_eV": {"r²SCAN+rVV10": [-7.05, -6.26], "HSE06+D3(BJ)": [-7.63, -5.69]}, "adatom's_rough_share_of_the_motion_along_the_path": 0.81, "atoms_around_the_adatom_A": "Cl 0.00 0.00 0.00; Zr -1.34 0.29 -2.17; O 0.61 0.86 -2.70; O -0.15 -1.68 -2.38; Zr 1.76 -0.95 -2.54; O -2.58 -1.34 -1.62; O -1.97 2.39 -1.69; O 0.77 3.28 -1.18; Zr 1.87 2.50 -2.62; Zr -1.54 -3.16 -2.14; O 0.13 -3.98 -1.09"}, "other site 1": {"energy_over_the_lowest_site_eV": 0.38, "nearest_neighbours_A": "1 O at 2.37, 1 Zr at 2.59", "height_over_the_clean_slab's_outermost_atom_A": 1.34, "most_displaced_atom_of_the_slab": "O, by 0.22 Å", "adatom's_Bader_charge_e": -0.38, "adatom's_Hirshfeld_moment_muB": 0.46, "cell's_moment_muB": 1.0, "highest_filled_and_lowest_empty_level_at_the_sampled_k_points_from_the_vacuum_eV": {"r²SCAN+rVV10": [-7.13, -5.64]}, "atoms_around_the_adatom_A": "Cl 0.00 0.00 0.00; O -0.34 1.44 -1.85; Zr 0.31 -0.93 -2.40; O -0.92 -2.50 -1.82; O 2.31 -0.26 -2.53; O 2.44 2.26 -1.36; O -1.71 -0.36 -3.21; O 1.54 -2.62 -2.26; Zr -2.26 1.66 -2.78; Zr 0.95 3.21 -2.25"}, "other site 2": {"energy_over_the_lowest_site_eV": 0.468, "nearest_neighbours_A": "1 Zr at 2.42", "height_over_the_clean_slab's_outermost_atom_A": 1.5, "most_displaced_atom_of_the_slab": "Zr, by 0.27 Å", "adatom's_Bader_charge_e": -0.67, "adatom's_Hirshfeld_moment_muB": 0.0, "cell's_moment_muB": 1.0, "highest_filled_and_lowest_empty_level_at_the_sampled_k_points_from_the_vacuum_eV": {"r²SCAN+rVV10": [-7.13, -6.23]}, "atoms_around_the_adatom_A": "Cl 0.00 0.00 0.00; Zr -0.43 -0.01 -2.38; O -1.65 -1.70 -2.03; O -1.04 2.13 -2.07; O 1.59 0.48 -2.76; O 0.87 -1.98 -2.41; O 1.73 3.00 -1.52; O -2.45 0.43 -3.35"}}, "in_the_other_searches": {"rev-vdW-DF2": {"lowest site": {"nearest_neighbours_A": "1 Zr at 2.58, 1 O at 2.85, 1 O at 2.96, 1 Zr at 3.00", "size_of_the_adatom's_moment_muB": 0.0}, "saddle of the easiest hop": {"nearest_neighbours_A": "1 Zr at 2.58", "size_of_the_adatom's_moment_muB": 0.34}}, "PBEsol": {"lowest site": {"nearest_neighbours_A": "1 O at 2.33, 1 Zr at 2.71, 1 Zr at 2.86", "size_of_the_adatom's_moment_muB": 0.4}, "saddle of the easiest hop": {"nearest_neighbours_A": "1 Zr at 2.54", "size_of_the_adatom's_moment_muB": 0.31}}}, "clean_surface": {"band_edges_on_a_Γ_centred_2x2_mesh_from_the_vacuum_eV": {"r²SCAN+rVV10": [-6.85, -2.73], "HSE06+D3(BJ)": [-7.54, -2.34]}, "the_same_at_the_k_points_of_the_adatom's_runs,_which_can_miss_the_edges": {"r²SCAN+rVV10": [-6.85, -2.73], "HSE06+D3(BJ)": [-7.54, -2.34]}}, "free_atom": {"moment_muB": {"r²SCAN+rVV10": 1.0, "rev-vdW-DF2": 1.0, "PBEsol": 1.0, "HSE06+D3(BJ)": 1.0}}, "notes_on_the_results": {"doubts": ["The search in r²SCAN+rVV10, rev-vdW-DF2 and PBEsol ended with a site or path that DFT hadn't converged and that might change a barrier.", "In r²SCAN+rVV10 the routes are those of an earlier round of the search. The last round's corrected potential lost one of them, or put its site or top at a point that DFT hadn't converged, within 0.1 eV."]}, "run_times": ["r²SCAN+rVV10 relaxation of a clean slab (108 atoms): 218 s on 16 vCPUs (AMD EPYC).", "search for sites and paths on the learned potential PET-MAD-S v1.6.0 (109 atoms): 639 s on 16 vCPUs (Intel Xeon).", "r²SCAN+rVV10 single points that steer the search in the DFT code, 27 runs (109 atoms): 100 to 507 s each on 16 vCPUs (AMD EPYC, AMD EPYC 9755, Intel Xeon, Intel Xeon 6975P-C, Intel Xeon Platinum 8259CL).", "search for sites and paths on the learned potential PET-MAD-S v1.6.0, corrected to the DFT points so far, 23 runs (109 atoms): 2,833 to 12,445 s each on 16 vCPUs (AMD EPYC, Intel Xeon).", "r²SCAN+rVV10 points that settle a minimum, and its search for lower states, in the DFT code, 3 runs (109 atoms): 1,901 to 2,349 s each on 16 vCPUs (Intel Xeon).", "r²SCAN+rVV10 points that settle a saddle, and its search for lower states, in the DFT code, 12 runs (109 atoms): 273 to 4,224 s each on 16 vCPUs (AMD EPYC, Intel Xeon).", "r²SCAN+rVV10 single points that steer the search in the DFT code, 7 runs (109 atoms): 10 to 19 s each on one H100.", "r²SCAN+rVV10 points that settle a minimum, and its search for lower states, in the DFT code, 5 runs (109 atoms): 59 to 127 s each on one H100.", "r²SCAN+rVV10 points that settle a saddle, and its search for lower states, in the DFT code, 21 runs (109 atoms): 39 to 296 s each on one H100.", "r²SCAN+rVV10 single point of a clean slab, with the search for lower states, in the DFT code (108 atoms): 150 s on 16 vCPUs (AMD EPYC).", "r²SCAN+rVV10 states of a free atom in the DFT code (1 atoms): 914 s on 8 vCPUs (Intel Xeon).", "r²SCAN+rVV10 single point of a clean slab, for its band edges, in the DFT code (108 atoms): 8 s on one H200.", "r²SCAN+rVV10 single points for the adatom's vibrations in the DFT code, 2 runs (109 atoms): 28 to 35 s each on one H100.", "rev-vdW-DF2 relaxation of a clean slab, 2 runs (108 atoms): 67 to 206 s each on 16 vCPUs (AMD EPYC).", "rev-vdW-DF2 single point of a clean slab, with the search for lower states, in the DFT code (108 atoms): 173 s on 16 vCPUs (AMD EPYC).", "rev-vdW-DF2 states of a free atom in the DFT code (1 atoms): 149 s on 8 vCPUs (AMD EPYC).", "rev-vdW-DF2 points that settle a minimum, and its search for lower states, in the DFT code, 4 runs (109 atoms): 56 to 107 s each on one H100.", "rev-vdW-DF2 points that settle a saddle, and its search for lower states, in the DFT code, 9 runs (109 atoms): 54 to 249 s each on one H100.", "rev-vdW-DF2 single points that steer the search in the DFT code, 26 runs (109 atoms): 11 to 20 s each on one H100.", "PBEsol relaxation of a clean slab, 2 runs (108 atoms): 64 to 181 s each on 16 vCPUs (AMD EPYC).", "PBEsol single point of a clean slab, with the search for lower states, in the DFT code (108 atoms): 227 s on 16 vCPUs (Intel Xeon).", "PBEsol states of a free atom in the DFT code (1 atoms): 95 s on 8 vCPUs (Intel Xeon).", "PBEsol points that settle a minimum, and its search for lower states, in the DFT code, 4 runs (109 atoms): 84 to 181 s each on one H100.", "PBEsol points that settle a saddle, and its search for lower states, in the DFT code, 18 runs (109 atoms): 40 to 223 s each on one H100.", "PBEsol single points that steer the search in the DFT code, 28 runs (109 atoms): 10 to 16 s each on one H100.", "HSE06+D3(BJ) single point of a clean slab, with the search for lower states, in the DFT code (108 atoms): 49 s on one H200.", "HSE06+D3(BJ) states of a free atom in the DFT code (1 atoms): 145 s on 8 vCPUs (Intel Xeon).", "HSE06+D3(BJ) single point of a clean slab, for its band edges, in the DFT code (108 atoms): 12 s on one H200.", "HSE06+D3(BJ) single points, with the search for lower states, in the DFT code (109 atoms): 98 s on one H100."]}